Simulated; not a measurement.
{"material": "amorphous Si₆₃Al₂₇B₁₀ oxide", "nominal_atomic_percent": {"Al": 9.59, "B": 3.55, "O": 64.48, "Si": 22.38}, "how_its_cells_were_made": "The learned potential PET-MAD-S 1.6 cooled 6 melts of about 100 atoms (starting temperature 4400 to 4500 K) at 120 K/ps, with its pressure corrected to DFT's, to 45% of their starting temperature, and then to 300 K in a few ps. VASP, in r²SCAN+rVV10 without spin, then relaxed each glass's atoms and volume at 0 K. Springs kept the hot anions from pairing. So fast a quench leaves more disorder than a real glass has, and the composition may really crystallise or unmix.", "cell": "Number 5 of 6. One cell's values scatter about the glass's.", "atoms_in_the_cell": {"Al": 10, "B": 4, "O": 65, "Si": 22}, "structure": {"method": "A learned potential's quench, last relaxed in r²SCAN+rVV10 by our DFT code.", "cubic_cell_side_angstrom": 11.18, "positions_angstrom": {"Al": [[11.01, 6.65, 10.92], [0.04, 4.12, 1.31], [9.58, 10.39, 5.24], [9.99, 9.75, 10.21], [9.22, 4.57, 6.03], [2.55, 1.84, 2.74], [6.44, 3.72, 10.08], [5.01, 2.63, 1.39], [3.15, 9.39, 6.56], [2.77, 7.1, 7.73]], "B": [[2.55, 2.56, 10.99], [4.02, 3.26, 7.01], [4.31, 8.99, 3.78], [7.96, 8.13, 9.17]], "O": [[3.12, 3.84, 7.81], [7.78, 3.64, 6.02], [6.07, 2.17, 11.09], [2.91, 11.05, 6.88], [9.83, 2.45, 9.98], [5.66, 0.43, 4.93], [7.87, 0.87, 9.55], [11.03, 2.43, 1.08], [1.41, 7.16, 0.78], [0.65, 7.73, 4.77], [1.0, 1.59, 6.29], [4.02, 11.09, 0.39], [2.92, 0.72, 4.4], [5.7, 10.13, 7.07], [2.98, 6.08, 9.09], [4.86, 4.26, 9.77], [8.73, 6.99, 9.13], [9.93, 0.9, 4.93], [6.42, 6.6, 1.51], [2.76, 6.57, 6.07], [10.37, 7.69, 7.18], [6.79, 1.35, 7.0], [10.23, 6.97, 2.75], [11.05, 9.64, 8.88], [10.34, 5.3, 0.48], [10.93, 10.1, 6.31], [5.82, 4.03, 1.92], [1.72, 8.57, 7.36], [3.25, 2.66, 1.04], [4.52, 10.17, 3.08], [3.84, 6.36, 1.21], [2.36, 3.67, 10.24], [5.35, 3.6, 7.07], [2.37, 6.57, 3.31], [8.46, 1.53, 0.84], [9.21, 5.72, 4.78], [10.66, 8.42, 0.12], [10.52, 3.32, 5.46], [9.73, 5.12, 7.56], [8.23, 5.07, 2.41], [5.14, 9.91, 9.58], [4.5, 1.65, 2.83], [7.5, 3.17, 8.61], [10.6, 4.35, 3.05], [8.37, 9.25, 9.79], [9.64, 1.81, 7.46], [1.46, 2.82, 3.67], [1.03, 5.11, 5.0], [5.04, 8.64, 0.67], [9.7, 9.24, 3.98], [0.13, 6.48, 9.25], [10.34, 0.03, 11.09], [4.14, 8.33, 7.71], [7.38, 4.69, 11.09], [1.78, 9.78, 0.13], [4.77, 7.85, 3.19], [1.94, 0.46, 1.94], [7.95, 10.42, 5.82], [3.61, 2.32, 6.12], [0.67, 9.02, 2.49], [6.58, 10.82, 0.43], [6.71, 8.05, 8.53], [1.67, 4.72, 1.56], [3.68, 9.04, 4.97], [2.09, 1.32, 10.62]], "Si": [[5.5, 9.07, 8.27], [6.81, 2.95, 7.03], [7.27, 0.98, 11.08], [2.34, 6.13, 1.76], [6.6, 11.13, 6.18], [0.42, 3.84, 4.28], [3.36, 4.53, 9.27], [10.57, 1.74, 6.09], [10.0, 1.57, 0.21], [2.52, 1.12, 6.0], [2.41, 0.07, 0.48], [1.76, 6.55, 4.82], [0.87, 8.75, 0.94], [8.8, 2.03, 8.84], [6.96, 5.07, 1.42], [4.49, 0.39, 3.87], [0.1, 9.03, 7.43], [5.03, 7.37, 1.66], [10.04, 6.52, 8.25], [9.47, 5.63, 3.23], [10.86, 8.26, 3.57], [5.2, 10.07, 11.18]]}}, "density": {"method": "The volume that VASP's r²SCAN+rVV10 gave after the learned potential's quench.", "known_error": "It was 4% from the measured density (root mean square) in 45 oxide glasses and dense films.", "g_per_cm3": 2.34}, "thermal_conductivity": {"method": "Calculated by the harmonic theory of Allen and Feldman, in r²SCAN+rVV10 without spin, by our plane-wave PAW DFT code. That relaxed the cell's atoms again at its volume, to 0.003 eV/Å, and found its force constants by perturbation theory, at 500 eV and Γ. They were interpolated to 4×4×4 wavevectors, with the long-ranged forces of the Born charges. A mode's diffusivity sums its couplings to the others by the heat flux, and we gave that sum's delta function a Gaussian's standard deviation of 1.5 meV, which is four spacings of the lower half of the modes. The modes have Bose–Einstein statistics, and the structure is frozen at every temperature. Anharmonicity, the long free paths of sound waves, any electrons' heat and a film's interfaces are left out.", "known_error": "It usually reads low, and it failed its check on films. For about 55 bulk oxide glasses at room temperature, it gave a median 0.8 of the measured value, and 0.65 to 1.1 for eight in ten. About a quarter of those were measured as diffusivities, which we multiplied by our own heat capacities. For 19 oxide and nitride films the median was 0.8 too, but that range was 0.5 to 1.6, and it predicted the changes between one laboratory's films no better than assuming none. In–Zn and In–Ga–Zn oxides read 0.45 to 0.75, and no oxide of Hf or Zr could be checked. Other temperatures are nearly unchecked, and the cold values can be much lower still, as Si₃N₄'s was at 100 K.", "at_300_k_w_per_m_k": 0.887, "along_x_y_and_z_at_300_k_w_per_m_k": [0.918, 0.921, 0.822], "by_temperature_w_per_m_k": {"100 K": 0.422, "150 K": 0.601, "200 K": 0.727, "250 K": 0.819, "300 K": 0.887, "400 K": 0.98, "500 K": 1.04, "600 K": 1.07}}, "dielectric_response": {"method": "Perturbation theory in r²SCAN+rVV10 by our DFT code, on a shifted 2×2×2 mesh, with the ions' part from the harmonic modes at Γ. One soft mode can dominate that part in a cell.", "known_error": "These weren't themselves checked against measurements. In 356 oxide cells both constants were a median 2% above those of a method in VASP, whose static constant erred by about 25% against measured oxides. That one was 1.6 to 1.8 times too high for five of nine films with much La or Zr, and only 0.4 to 0.6 of the four highest measured constants, those of Nb₂O₅, SrTa₂O₆, LaLuO₃ and a bismuth borate.", "electronic_dielectric_constant": 2.26, "static_dielectric_constant": 4.57, "mean_born_charges_e": {"Al": 2.69, "B": 2.17, "O": -1.63, "Si": 3.21}}, "run_times": ["r²SCAN+rVV10 relaxation, perturbation theory with a field and Allen–Feldman sums in our DFT code (101 atoms): 425 s on 16 vCPUs (AMD EPYC)."]}